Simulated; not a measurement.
{"formula": "Ca7CuPt2O12", "space_group": "C2", "property": "surface energy and band edges", "of": {"face": "(1 1 -1)", "terminations": ["Ca2O2, with Ca at 0.37 Å beneath it as cut", "2 Ca, with O at 0.16 Å beneath it as cut"]}, "method": {"name": "r²SCAN on a slab", "program": "dft"}, "notes": ["Those differ slightly, which adds to the error of any difference between the runs, and can by itself fail a check.", "The cut breaks 26.8 Ca–O (2.35 to 2.83 Å) bonds per nm², for the two new faces together.", "The slab's two sides differ, so its energy and stress are their means, and any pair of numbers is in the order of the terminations.", "The slab is bare and stoichiometric. A learned potential (PET-OMat) chose its cut.", "The values leave out spin–orbit coupling.", "The remaining notes are on the crystal's structure and ground state.", "r²SCAN binds monovalent Cu in oxides too weakly against divalent Cu and the metal, by about 0.1 eV for each Cu atom in our test against measurement. So it makes Cu₂O unstable against CuO and Cu, though the real one is stable.", "r²SCAN can choose the wrong magnetic order, or give one to a crystal that really has none."], "caution": "Some of these results are doubtful; see the notes after them.", "values": {"mean_surface_energy_J_per_m2": null, "ionisation_energy_eV": null, "electron_affinity_eV": null}, "structure": {"cell": {"a": 9.145, "b": 9.311, "c": 6.487, "beta": 91.1}, "sites": [["Ca", "2a", 0, 0, 0], ["Ca", "2a", 0, 0.3582, 0], ["Ca", "2b", 0, 0.2104, 0.5], ["Ca", "4c", 0.1808, 0.6836, 0.1341], ["Ca", "4c", 0.1867, 0.5415, 0.6322], ["Cu", "2b", 0, 0.8036, 0.5], ["Pt", "4c", 0.246, 0.8693, 0.75], ["O", "4c", 0.0641, 0.4741, 0.3034], ["O", "4c", 0.0557, 0.7645, 0.793], ["O", "4c", 0.1359, 0.0518, 0.6868], ["O", "4c", 0.1372, 0.1878, 0.1822], ["O", "4c", 0.2131, 0.8038, 0.456], ["O", "4c", 0.2375, 0.4274, 0.9505]], "relaxed_in": "r²SCAN", "starting_structure": "a measured one from the Crystallography Open Database", "slab": {"atoms": 110, "thickness_A": 23.2, "surface_cell": {"a": 6.53, "b": 9.14, "gamma": 91.3}}}, "ground_state": {"method": "r²SCAN", "program": "dft", "energy_above_hull_meV_per_atom": 15, "magnetic_order": "ferromagnetic", "kind_of_order_is_decided_in_this_method": false}, "notes_on_the_results": {"notes": ["As cut, the slab has an electric field inside, from a polar cut or from charge that passes between its sides, and it wasn't relaxed. Another termination of this face needn't have one. Such a field tilts a slab's levels, and makes its energy depend on its thickness. So its figures are unreliable, and none is given as a value.", "The remaining notes are on the crystal's structure and ground state.", "The magnetic order is undecided, since the lowest states are too close to rank with confidence.", "The gap depends on the order: in r²SCAN and on the same k-points, another state, with opposed spins and no net moment, has a gap that is 0.10 eV wider.", "Without a U, the gap in r²SCAN of a compound with moments on an open d shell can be several times too narrow."], "on_the_method": {"known_error": "None applies, since it gives no value."}}, "run_times": {"this_property": ["The learned potential PET-OMat, first guess at the structure, which DFT may not use (22 atoms): 16 s on 4 vCPUs (AMD EPYC).", "The learned potential PET-OMat, screening and relaxations of candidate slabs, 6 runs (at most 96 atoms): from 72 s (1 face) to 10 min (14 faces) on 16 vCPUs, summing to 19 min.", "r²SCAN single point, with its SCF unconverged (110 atoms, 12 k-points, spin-polarised, cell with vacuum): 55 min on 16 vCPUs (AMD EPYC).", "r²SCAN single point, 2 runs (110 atoms, spin-polarised, cell with vacuum): 77 min (12 k-points) and 81 min (54 k-points) on 32 vCPUs.", "r²SCAN single point (66 atoms, 81 k-points, spin-polarised, cell with vacuum): 86 min on 16 vCPUs (AMD EPYC).", "r²SCAN single point, 29 runs (spin-polarised): from 19 s (22 atoms, 72 k-points) to 18 min (110 atoms, 54 k-points, cell with vacuum) on 16 vCPUs (AMD EPYC), summing to 1.9 h.", "r²SCAN single point, 6 runs (spin-polarised, cell with vacuum): from 7.9 min (66 atoms, 81 k-points) to 22 min (132 atoms, 36 k-points) on 32 vCPUs (AMD EPYC), summing to 97 min.", "r²SCAN relaxation in a fixed cell, 6 runs (spin-polarised, cell with vacuum): from 89 s (44 atoms, 9 k-points, 6 steps) to 17 min (88 atoms, 18 k-points, 5 steps) on 16 vCPUs (AMD EPYC), summing to 41 min.", "r²SCAN relaxation in a fixed cell (132 atoms, 18 k-points, spin-polarised, cell with vacuum, 6 steps): 23 min on 32 vCPUs (AMD EPYC).", "r²SCAN single point with band energies, 2 runs (spin-polarised, cell with vacuum): 6.2 min (66 atoms, 25 k-points, bands at 20 k-points) and 13 min (110 atoms, 20 k-points, bands at 17 k-points) on 16 vCPUs (AMD EPYC).", "r²SCAN single point with band energies (22 atoms, 32 k-points, bands at 1 k-point, spin-polarised): 41 s on 4 vCPUs (AMD EPYC).", "r²SCAN single point with band energies (132 atoms, 36 k-points, bands at 17 k-points, spin-polarised, cell with vacuum): 28 min on 32 vCPUs (AMD EPYC).", "HSE06 single point (22 atoms, 32 k-points, spin-polarised): 68 s on 16 vCPUs (AMD EPYC).", "HSE06 single point (44 atoms, 9 k-points, spin-polarised, cell with vacuum): 75 min on 16 vCPUs (AMD EPYC).", "HSE06 single point (88 atoms, 8 k-points, spin-polarised, cell with vacuum): 4.4 h on 32 vCPUs (Intel Xeon).", "HSE06 single point, unfinished (66 atoms, 6 k-points, spin-polarised, cell with vacuum): 5.0 h on 16 vCPUs (AMD EPYC).", "Together these used 495 vCPU-hours.", "These runs were for 9 cuts of its faces together."]}}